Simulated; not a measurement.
{"formula": "Nb2Sb2S7", "space_group": "Imm2", "property": "relaxed structure and formation energy", "method": {"name": "r²SCAN+rVV10", "program": "dft"}, "notes": ["A learned potential took the relaxation's first steps, and DFT finished it. No distortion of lower symmetry was looked for, except any that an order of spins or orbitals brings, so the crystal may be unstable against one.", "The values with spin–orbit coupling rest on a further run, with no atom moved. All the others leave it out.", "The hull is built from a list of measured and predicted phases of these elements, in the same method. Most of those were relaxed by a learned potential and then loosely by DFT, which in a few left the potential's cell as it was.", "In our tests the cohesive energies of 22 transition metals missed by 0.4 eV per atom on average, and a compound carries its elements' errors in proportion.", "A label such as Nb1 counts that element's sites, in the structure's order.", "The formation energy is relative to bcc Nb, rhombohedral Sb and orthorhombic S₈.", "Our list of phases has no other structure of this formula, so none was compared."], "caution": "Some of these results are doubtful; see the notes after them.", "values": {"formation_energy_eV_per_atom": -0.716, "energy_above_hull_meV_per_atom": 98, "cohesive_energy_eV_per_atom": 4.41, "band_gap_eV": 0.5, "gap_is_direct": false, "least_direct_gap_eV": 0.7, "density_g_per_cm3": 3.89, "volume_Å3_per_atom": 25.37, "magnetic_order": "none", "formation_energy_with_spin_orbit_eV_per_atom": -0.712, "band_gap_with_spin_orbit_eV": 0.49, "least_direct_gap_with_spin_orbit_eV": 0.66, "dimensions_of_bonding": 3, "is_polar": true, "nearest_neighbours_Å": {"Nb–S": 2.4, "Sb–S": 2.48}, "neighbours": {"Nb1": "6 S (2 at 2.40 and 4 at 2.49 Å) and 4 Nb (2 at 3.43 and 2 at 3.49 Å) [NbS₆ trigonal prism]", "Nb2": "8 S (4 at 2.56, 2 at 2.61 and 2 at 2.73 Å) and 4 Nb (2 at 3.43 and 2 at 3.49 Å)", "Sb": "4 S (2 at 2.48, 1 at 2.60 and 1 at 2.79 Å) [SbS₄, all to one side, with angles of 75, 82, 89 and 148°]", "S1": "2 Nb at 2.61 Å and 2 Sb at 2.79 Å", "S2": "3 Nb (1 at 2.40 and 2 at 2.56 Å)", "S3": "2 Sb at 2.48 Å (89° apart) and 1 Nb at 2.73 Å", "S4": "2 Nb at 2.49 Å and 1 Sb at 2.60 Å"}, "shortest_distances_of_other_pairs_Å": {"Sb–Sb": 3.49}, "lowest_mixture_of_other_formulas": [{"formula": "NbS2", "space_group": "P6_3/mmc", "share_of_atoms": 0.545, "formation_energy_eV_per_atom": -1.225, "structure_is_from": "the Materials Project"}, {"formula": "Sb2S3", "space_group": "Pnma", "share_of_atoms": 0.455, "formation_energy_eV_per_atom": -0.319, "structure_is_from": "the Materials Project"}], "energy_above_that_mixture_meV_per_atom": 98}, "structure": {"cell": {"a": 3.491, "b": 13.279, "c": 12.044}, "sites": [["Nb", "2a", 0, 0, 0], ["Nb", "2b", 0, 0.5, 0.2544], ["Sb", "4d", 0, 0.201, 0.5267], ["S", "2a", 0, 0, 0.5938], ["S", "4d", 0, 0.1147, 0.8455], ["S", "4d", 0, 0.3078, 0.1728], ["S", "4d", 0, 0.39, 0.5839]], "relaxed_in": "r²SCAN+rVV10", "before_relaxation": {"source": "a calculated one from the Alexandria database", "space_group": "Imm2", "cell": {"a": 3.501, "b": 13.368, "c": 12.588}, "sites": [["Nb", "2a", 0, 0, 0], ["Nb", "2b", 0, 0.5, 0.2629], ["Sb", "4d", 0, 0.1989, 0.5412], ["S", "2a", 0, 0, 0.609], ["S", "4d", 0, 0.1149, 0.8505], ["S", "4d", 0, 0.3071, 0.1838], ["S", "4d", 0, 0.3912, 0.583]]}}, "notes_on_the_results": {"notes": ["With a gap as narrow as this crystal's, r²SCAN+rVV10 can put the wrong valley lowest, as it does in Ge.", "Through its 6 S, Nb1 shares edges with 4 Nb, and corners with 4 Sb. Through its 8 S, Nb2 shares faces with 2 Nb, and edges with 2 Nb and 4 Sb. Through its 4 S, Sb shares edges with 2 Nb, and corners with 2 Nb and 3 Sb (Sb–S–Sb 89 to 146°).", "No moments survive from a start with parallel spins.", "The band gap is indirect, from a point near k = (0.28, 0, 0) to the zone-boundary point k = (0, 1, 0). The least direct gap lies at a point near k = (0.27, 0, 0). Here k is in the reciprocal axes of the conventional cell.", "In r²SCAN+rVV10, a gap as narrow as this crystal's is often half the real one, or less."], "on_the_method": {"known_error": "On compounds with a large volume per atom in our tests, it missed measured formation enthalpies by 0.06 eV per atom and volumes by 1.7% on average. Its competing phases and elements may have used any of our builds. Put on one zero, their energies agreed within 0.13 meV per atom in nine of ten, but about one magnetic run in fifty ended in another state."}}, "run_times": {"relaxation_and_ground_state": ["The learned potential PET-MAD, first guess at the structure, which DFT may not use (11 atoms): 23 s on 4 vCPUs (AMD EPYC).", "r²SCAN+rVV10 single point, 4 runs (11 atoms): from 12 s (48 k-points) to 22 s (192 k-points) on 4 vCPUs (AMD EPYC), summing to 69 s.", "r²SCAN+rVV10 relaxation, 2 runs (11 atoms, 81 k-points): 7 s (2 steps) and 15 s (8 steps) on 16 vCPUs (AMD EPYC).", "r²SCAN+rVV10 single point with band energies (11 atoms, 81 k-points, bands at 101 k-points): 13 s on 16 vCPUs (AMD EPYC).", "r²SCAN+rVV10 single point with band energies, 2 runs (11 atoms, 81 k-points): 17 s (bands at 11 k-points) and 23 s (bands at 31 k-points) on 4 vCPUs (AMD EPYC).", "r²SCAN+rVV10+SOC single point with band energies (11 atoms, 48 k-points, bands at 12 k-points): 12 s on 16 vCPUs (AMD EPYC).", "Together these used 21 vCPU-minutes."]}}